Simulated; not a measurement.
{"formula": "AgAlTeS", "space_group": "Cc", "property": "surface energy and band edges", "of": {"face": "(1 1 0)", "terminations": ["S, with Al at 0.47 Å beneath it as cut", "Ag, with Te at 0.96 Å beneath it as cut"]}, "method": {"name": "r²SCAN+rVV10 on a slab, with HSE06 for the band edges that are marked so", "program": "dft", "known_error": "In our tests on ten faces, ionisation energies were on average 0.4 eV off in HSE06 and 0.8 in r²SCAN, and up to 1.1 and 1.7 too low (MgO), and seven faces' affinities 0.3 and 0.4 eV off on average, and up to 0.9 and 1.2; the surface energy is untested."}, "notes": ["The band edges are the crystal's own, and leave out the face's states in the gap, which either side may hold.", "The cut breaks 8.0 Ag–S (2.55 to 2.56 Å) and 2.7 Al–Te (2.60 Å) bonds per nm², for the two new faces together.", "The slab's two sides differ, so its energy and stress are their means, and any pair of numbers is in the order of the terminations.", "The slab is bare and stoichiometric. A learned potential (PET-OMat) chose its cut and starting positions, from which r²SCAN+rVV10 relaxed it, with its middle held. A reconstruction may have been missed.", "The values leave out spin–orbit coupling.", "The remaining notes are on the crystal's structure and ground state.", "r²SCAN+rVV10 puts Cu's and Ag's filled d levels too high, so such a compound's gap is typically 0.6 to 1.1 eV too narrow, and can close."], "caution": "Some of these results are doubtful; see the notes after them.", "values": {"mean_surface_energy_J_per_m2": 0.52, "ionisation_energy_eV": [5.82, 5.44], "electron_affinity_eV": [3.88, 3.5], "ionisation_energy_hse06_eV": [6.17, 5.72], "electron_affinity_hse06_eV": [3.74, 3.28], "filled_surface_states_above_valence_top_eV": 0.14, "mean_tensile_surface_stress_averaged_over_directions_N_per_m": 0.0, "outer_atoms_move_out_from_slab_middle_A": [{"S": -0.05}, {"Ag": -0.98}]}, "structure": {"cell": {"a": 8.503, "b": 8.535, "c": 6.848, "beta": 125.71}, "sites": [["Ag", "4a", 0, 0.1505, 0], ["Al", "4a", 0.0387, 0.3913, 0.498], ["Te", "4a", 0.1625, 0.1333, 0.746], ["S", "4a", 0.1348, 0.3997, 0.2505]], "relaxed_in": "r²SCAN+rVV10", "starting_structure": "a calculated one from the Open Quantum Materials Database", "slab": {"atoms": 32, "thickness_A": 21.5, "surface_cell": {"a": 6.02, "b": 6.85, "gamma": 114.3}}}, "ground_state": {"method": "r²SCAN+rVV10", "program": "dft", "energy_above_hull_meV_per_atom": 61, "magnetic_order": "none"}, "notes_on_the_results": {"notes": ["Relaxing moves Ag atoms by up to 1.2 Å, so the values are of a face that has rearranged, and may no longer end as it was cut.", "Another cut of this face gives 0.48 J/m², as the mean of its two sides."]}, "run_times": {"this_property": ["The learned potential PET-OMat, first guess at the structure, which DFT may not use (8 atoms): 9 s on 4 vCPUs (AMD EPYC).", "The learned potential PET-OMat, screening and relaxations of candidate slabs, 3 runs (at most 128 atoms): from 68 s (1 face) to 5.5 min (13 faces) on 16 vCPUs (AMD EPYC), summing to 8.1 min.", "r²SCAN+rVV10 relaxation in a fixed cell, 10 runs (9 k-points, cell with vacuum): from 19 s (24 atoms, 5 steps) to 47 s (32 atoms, 6 steps) on 16 vCPUs (AMD EPYC), summing to 4.7 min.", "r²SCAN+rVV10 single point, 9 runs: from 10 s (8 atoms, 54 k-points) to 33 s (24 atoms, 9 k-points, cell with vacuum) on 4 vCPUs (AMD EPYC), summing to 2.9 min.", "r²SCAN+rVV10 single point, 13 runs (cell with vacuum): from 14 s (24 atoms, 12 k-points) to 24 s (32 atoms, 12 k-points) on 16 vCPUs (AMD EPYC), summing to 4.2 min.", "r²SCAN+rVV10 single point with band energies, 5 runs (bands at 20 k-points, cell with vacuum): from 43 s to 86 s (both of those: 32 atoms, 12 k-points) on 16 vCPUs, summing to 4.8 min.", "r²SCAN+rVV10 single point with band energies, 2 runs (8 atoms, bands at 1 k-point): 7 s (36 k-points) and 11 s (48 k-points) on 4 vCPUs (AMD EPYC).", "HSE06 single point with band energies (8 atoms, 48 k-points, bands at 2 k-points): 21 s on 16 vCPUs (AMD EPYC).", "HSE06 single point, 5 runs (24 atoms, 4 k-points, cell with vacuum): 25 to 40 s each on 16 vCPUs (AMD EPYC), summing to 2.5 min.", "Together these used 6.8 vCPU-hours.", "These runs were for 5 cuts of its faces together."]}}